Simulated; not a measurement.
{"formula": "BaSrZnSe3", "space_group": "Pnma", "property": "relaxed structure and formation energy", "method": {"name": "r²SCAN+rVV10", "program": "dft"}, "notes": ["A learned potential took the relaxation's first steps, and DFT finished it. No distortion of lower symmetry was looked for, except any that an order of spins or orbitals brings, so the crystal may be unstable against one.", "The hull is built from a list of measured and predicted phases of these elements, in the same method. Most of those were relaxed by a learned potential and then loosely by DFT, which in a few left the potential's cell as it was.", "A label such as Se1 counts that element's sites, in the structure's order.", "Our list of phases has no other structure of this formula, so none was compared.", "The gap in r²SCAN+rVV10 is typically 20 to 30% too narrow, by our tests."], "values": {"formation_energy_eV_per_atom": -1.862, "energy_above_hull_meV_per_atom": 16, "cohesive_energy_eV_per_atom": 4.19, "band_gap_eV": 2.29, "gap_is_direct": true, "least_direct_gap_eV": 2.29, "density_g_per_cm3": 5.23, "volume_Å3_per_atom": 27.9, "magnetic_order": "none", "dimensions_of_bonding": 3, "is_polar": false, "nearest_neighbours_Å": {"Zn–Se": 2.43, "Sr–Se": 3.16, "Ba–Se": 3.2}, "neighbours": {"Ba": "7 Se at 3.20 to 3.42 Å", "Sr": "7 Se at 3.16 to 3.26 Å", "Zn": "4 Se (1 at 2.43, 1 at 2.44 and 2 at 2.52 Å) [ZnSe₄ tetrahedron, angles 105 to 115°]", "Se1": "2 Zn at 2.52 Å (115° apart), 1 Sr at 3.25 Å and 3 Ba (2 at 3.30 and 1 at 3.42 Å)", "Se2": "1 Zn at 2.44 Å, 4 Sr (2 at 3.16 and 2 at 3.17 Å) and 1 Ba at 3.31 Å", "Se3": "1 Zn at 2.43 Å, 3 Ba (2 at 3.20 and 1 at 3.30 Å) and 2 Sr at 3.26 Å"}, "shortest_distances_of_other_pairs_Å": {"Sr–Zn": 3.62, "Ba–Zn": 3.89}, "lowest_mixture_of_other_formulas": [{"formula": "Ba2ZnSe3", "space_group": "Pnma", "share_of_atoms": 0.5, "formation_energy_eV_per_atom": -1.89, "structure_is_from": "the Materials Project"}, {"formula": "SrSe", "space_group": "Fm-3m", "share_of_atoms": 0.333, "formation_energy_eV_per_atom": -2.388, "structure_is_from": "the Materials Project"}, {"formula": "ZnSe", "space_group": "F-43m", "share_of_atoms": 0.167, "formation_energy_eV_per_atom": -0.828, "structure_is_from": "the Materials Project"}], "energy_above_that_mixture_meV_per_atom": 16}, "structure": {"cell": {"a": 8.94, "b": 4.248, "c": 17.632}, "sites": [["Ba", "4c", 0.2436, 0.25, 0.0415], ["Sr", "4c", 0.077, 0.25, 0.7826], ["Zn", "4c", 0.1355, 0.25, 0.363], ["Se", "4c", 0, 0.25, 0.6025], ["Se", "4c", 0.1852, 0.25, 0.2267], ["Se", "4c", 0.3821, 0.25, 0.4215]], "relaxed_in": "r²SCAN+rVV10", "before_relaxation": {"source": "a calculated one from the Open Quantum Materials Database", "space_group": "Pnma", "cell": {"a": 9.055, "b": 4.308, "c": 17.826}, "sites": [["Ba", "4c", 0.243, 0.25, 0.0407], ["Sr", "4c", 0.0796, 0.25, 0.7817], ["Zn", "4c", 0.1342, 0.25, 0.3631], ["Se", "4c", 0.0021, 0.25, 0.6023], ["Se", "4c", 0.1822, 0.25, 0.2263], ["Se", "4c", 0.3812, 0.25, 0.4213]]}}, "notes_on_the_results": {"notes": ["Through its 7 Se, Ba shares edges with 6 Ba, 5 Sr and 3 Zn, and corners with 3 Sr and 4 Zn. Through its 7 Se, Sr shares faces with 2 Sr, edges with 5 Ba, 2 Sr and 4 Zn, and corners with 3 Ba and 4 Sr. Through its 4 Se, Zn shares edges with 3 Ba and 4 Sr, and corners with 4 Ba and 2 Zn (Zn–Se–Zn 115°).", "The formation energy is relative to bcc Ba, fcc Sr (ferromagnetic in r²SCAN+rVV10, unlike the real metal; the moments lower that metal by about 8 meV per Sr atom), hcp Zn and trigonal Se.", "No moments survive from a start with parallel spins.", "The band gap is direct, at Γ."], "on_the_method": {"known_error": "On compounds with a large volume per atom in our tests, it missed measured formation enthalpies by 0.06 eV per atom and volumes by 1.7% on average. Its competing phases and elements may have used any of our builds. Put on one zero, their energies agreed within 0.13 meV per atom in nine of ten, but about one magnetic run in fifty ended in another state."}}, "run_times": {"relaxation_and_ground_state": ["The learned potential PET-MAD, first guess at the structure, which DFT may not use (24 atoms): 15 s on 4 vCPUs (AMD EPYC).", "r²SCAN+rVV10 single point, 2 runs (24 atoms): 16 s (16 k-points, spin-polarised) and 18 s (72 k-points) on 16 vCPUs (AMD EPYC).", "r²SCAN+rVV10 relaxation (24 atoms, 16 k-points, 5 steps): 13 s on 16 vCPUs (AMD EPYC).", "r²SCAN+rVV10 single point with band energies (24 atoms, 16 k-points, bands at 32 k-points): 17 s on 16 vCPUs (AMD EPYC).", "r²SCAN+rVV10 single point with band energies (24 atoms, 16 k-points, bands at 4 k-points): 26 s on 4 vCPUs (AMD EPYC).", "Together these used 20 vCPU-minutes."]}}